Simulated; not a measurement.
{"material": "amorphous SiO₂/largely crystalline HfO₂ with an oxide layer of Gd, at 10.9×10¹⁴ cations/cm²", "family": "thinner and thicker dipole layers between amorphous silica and largely crystalline hafnia", "design": {"dopant": "Gd", "codopant": null, "share": 50, "cations": 12}, "added_cations_1e14_per_cm2": {"Gd": 10.88}, "method": "Learned potentials made this structure. NEP89 quenched the two films, and PET-MAD relaxed them, and then, with every mass set to 25 u, melted the middle of the stack at 5000 K, held it at 3200 K for 4.5 ps, cooled it to 1400 K in 9 ps and then to 100 K, and relaxed it. r²SCAN in VASP at 420 eV (PAW, Γ point, dipole correction) then relaxed it for up to 12 steps, towards 0.12 eV/Å. Atoms tagged 0 stayed where the potentials put them, and those tagged 2 moved as one body. A threshold shift is the vacuum step of a blank, which is the same stack with a layer of HfO₂, less this stack's. The learned potential is poor for open 4f shells, so it melted Y in place of Gd, and only the DFT relaxation tells the two apart. There Gd is trivalent, with its 4f electrons held in the core, so their levels are left out of the gap. Our DFT code has no PAW file of Eu, Gd or Yb with 4f in the core, so VASP calculated these cells. The undoped ones are our DFT code's. The blank's layer has as many cations as this one. What HSE06 adds to the blank is taken from a blank with eight. No cell was tested for whether bonds still join the silica to the hafnia.", "check_against_measurements": "At this dose the method failed its check. With La, Al and Y, mean shifts from the blank were 0.37 V off, where predicting no shift gives 0.29, though the three came out in the measured order. From the stack with no layer, which wasn't the check's zero, they were 0.20 V off. The measured values were interpolated or scaled from other doses, and the other elements and quantities are unchecked at this one. Measured with Gd alone, in other stacks: about −0.35 V from a cap of unknown dose, though +0.11 V without the gate's silicon overlayer (Caraveo-Frescas et al., Applied Physics Letters, 2012).", "limits": "There is no silicon channel, gate metal or fixed charge, and the layer was put at the interface by hand. The potentials have no explicit long-range electrostatics. PET-MAD's energies favour large dipoles more than r²SCAN's do, so it probably exaggerates differences between layers. The slab's free faces can set its gap. The melt's height is fixed by an assumed volume for each oxide, which the added thickness mostly repeats.", "note": "This is one small glass. Its step scatters from glass to glass by 0.6 to 1.2 V, depending on the layer, so only the mean of many is a prediction. A state's shares are of its weight inside VASP's PAW spheres, and another division would give other shares.", "zero_of_the_shifts": "The blank only adds HfO₂ to HfO₂, which should shift nothing, yet its vacuum step lies 0.41 ± 0.05 V from that of the stack with no layer, for an unknown cause. So the zero of these shifts is unsure by about that much, and those from the blank were mostly more negative than the measured ones.", "threshold_shift_of_all_cells_V": {"mean": -0.701, "standard_error": 0.078, "cells": 128, "mean_from_the_stack_with_no_layer": -0.291}, "r2SCAN": {"vacuum_step_hafnia_less_silica_eV": -0.916, "slab_gap_eV": 4.36, "highest_filled_state_shares": {"O": 0.89, "Si": 0.0, "Hf": 0.07, "Gd": 0.04}, "lowest_empty_state_shares": {"O": 0.22, "Si": 0.02, "Hf": 0.24, "Gd": 0.51}, "threshold_shift_V": -0.757, "largest_force_left_eV_per_angstrom": 0.34, "dopants": {"Gd": {"effective_coordination_number": 5.8, "oxygen_bond_angstrom": 2.314, "share_of_its_oxygens_on_Si": 0.5, "share_of_its_oxygens_on_Hf": 0.58}}, "Si_O_Si_bridges": 37, "oxygens_on_one_Si": 22, "O_O_bonds": 0}, "structure_from_the_learned_potentials": {"cell_angstrom": [10.5, 10.5, 31.0], "elements": "O O O O O Si Si O Si Si Si Si O O O O O O Si O O O Si O Si Si O Si Si O O O O O O Si O O O O Si O O O O Si Si Si O O O Si Si Si O O O O O O O Si O O O Si O O Si Si O O Hf O O O Hf Hf O O O O Hf O O Hf O O Hf O Hf O O O Hf O O O O O Hf Hf O O O O O O O Hf O O O O O O O Hf Hf Hf Hf O O O O O Hf O O Hf Hf O O Hf Hf O O Hf Hf O Hf Hf O O Gd Gd Gd O O O O O O Gd Gd Gd O O Gd O Gd O Gd Gd Gd O O O Gd O O O O O", "tags": "000111011101001011000011101100111010001100010100101011000010011110001111122112112121112111222211122221122222211211121122211122222212112112111221111111111111111111111111111111", "positions_angstrom": [[0.65, 7.372, 8.872], [7.923, 1.244, 9.101], [8.606, 9.774, 6.088], [8.02, 5.429, 14.089], [1.514, 1.367, 19.712], [7.537, 7.051, 10.258], [7.054, 9.508, 6.531], [6.556, 8.065, 11.034], [8.133, 2.842, 9.461], [4.788, 3.142, 13.495], [3.577, 5.791, 7.463], [3.918, 9.367, 16.651], [9.646, 9.429, 8.396], [1.666, 3.479, 5.536], [9.032, 7.65, 10.394], [0.365, 2.667, 7.634], [0.441, 9.134, 15.217], [3.406, 7.508, 10.349], [6.63, 6.561, 7.266], [2.725, 1.775, 7.158], [2.504, 6.864, 6.864], [7.392, 6.573, 8.711], [9.837, 2.551, 11.892], [3.925, 3.87, 14.649], [6.174, 4.586, 11.052], [6.426, 0.661, 8.838], [5.777, 0.37, 10.311], [8.639, 6.013, 15.434], [10.016, 9.482, 6.828], [9.395, 3.806, 5.763], [9.386, 3.166, 10.414], [7.366, 5.718, 11.263], [2.566, 9.145, 17.566], [0.58, 0.2, 6.644], [3.554, 2.349, 12.682], [1.262, 1.297, 7.647], [8.175, 3.65, 8.076], [7.003, 2.709, 5.837], [6.765, 3.297, 10.28], [4.997, 5.35, 10.305], [0.353, 3.848, 6.487], [1.536, 0.612, 9.076], [5.041, 6.431, 7.555], [2.07, 0.524, 13.973], [3.737, 4.37, 6.717], [4.001, 7.266, 14.453], [5.783, 1.675, 6.146], [3.136, 2.977, 6.152], [0.016, 7.301, 18.106], [4.432, 2.27, 5.419], [10.225, 5.803, 15.806], [7.929, 3.869, 6.49], [3.429, 5.911, 10.355], [1.187, 0.263, 10.617], [6.676, 9.743, 8.104], [6.801, 7.912, 6.361], [5.627, 1.62, 7.781], [6.175, 0.134, 5.704], [7.576, 9.503, 13.481], [0.434, 5.36, 7.104], [0.163, 8.031, 6.411], [10.182, 8.439, 9.579], [0.361, 1.338, 11.438], [0.188, 3.538, 12.83], [0.468, 9.321, 10.677], [0.928, 6.899, 7.317], [2.892, 5.455, 8.894], [7.207, 5.324, 6.379], [3.197, 0.737, 12.825], [0.928, 0.227, 15.116], [2.635, 0.109, 11.398], [2.682, 5.206, 11.584], [8.816, 9.536, 15.032], [1.516, 0.17, 23.568], [10.26, 8.275, 25.578], [3.862, 10.384, 19.433], [7.15, 7.832, 20.277], [3.263, 1.587, 24.052], [1.683, 6.657, 20.047], [10.216, 1.08, 21.768], [6.765, 0.217, 25.523], [8.869, 8.872, 20.875], [10.261, 6.835, 24.055], [4.638, 7.612, 13.002], [3.115, 2.757, 17.716], [8.51, 5.027, 21.416], [5.012, 7.95, 23.764], [3.404, 9.504, 21.702], [1.733, 0.252, 21.462], [9.947, 0.84, 14.75], [5.013, 9.423, 25.153], [8.524, 5.422, 23.569], [3.262, 0.218, 25.524], [8.509, 7.948, 23.767], [2.979, 4.549, 18.638], [3.251, 1.573, 21.923], [5.538, 1.636, 19.666], [6.759, 8.276, 25.581], [5.012, 2.701, 23.761], [6.764, 5.466, 25.524], [5.013, 4.173, 25.152], [1.486, 5.243, 21.415], [5.218, 6.89, 19.885], [10.265, 5.466, 25.528], [3.263, 5.468, 25.526], [3.263, 8.278, 25.579], [8.524, 0.17, 23.569], [1.515, 5.42, 23.569], [10.265, 0.216, 25.526], [10.424, 7.717, 20.065], [10.282, 4.011, 21.498], [8.513, 2.699, 23.766], [3.276, 6.568, 21.996], [6.397, 9.664, 20.587], [7.282, 8.134, 18.378], [1.512, 7.948, 23.768], [8.294, 7.626, 15.273], [2.582, 0.828, 18.153], [3.261, 6.838, 24.053], [6.76, 6.837, 24.055], [1.513, 9.423, 25.154], [6.852, 6.583, 21.944], [6.487, 4.192, 21.074], [1.163, 9.247, 20.261], [5.017, 0.174, 23.568], [10.264, 3.026, 25.576], [8.513, 9.422, 25.154], [6.761, 3.027, 25.577], [1.515, 2.698, 23.764], [1.515, 4.172, 25.153], [8.327, 0.252, 21.376], [3.265, 3.026, 25.578], [8.465, 3.925, 19.588], [4.981, 5.542, 21.446], [6.762, 1.589, 24.053], [10.342, 6.57, 21.878], [8.313, 1.099, 19.574], [8.516, 4.172, 25.153], [4.874, 0.483, 21.286], [6.728, 1.315, 22.006], [6.592, 3.182, 19.216], [10.264, 1.585, 24.052], [5.014, 5.423, 23.567], [3.424, 4.449, 20.608], [6.558, 10.406, 18.243], [6.732, 0.768, 12.465], [4.565, 8.99, 11.162], [7.805, 5.484, 16.77], [5.255, 4.383, 18.204], [4.273, 0.48, 16.666], [5.612, 4.109, 12.498], [6.776, 2.281, 17.31], [5.341, 6.696, 15.211], [6.839, 7.175, 13.377], [9.65, 5.195, 18.039], [1.99, 4.555, 13.386], [1.394, 0.809, 16.523], [7.949, 0.059, 16.425], [4.848, 2.664, 16.378], [5.837, 2.138, 14.218], [5.819, 6.578, 17.418], [5.161, 8.698, 17.371], [1.439, 7.371, 16.415], [10.159, 2.486, 19.7], [3.267, 8.236, 19.958], [1.054, 4.336, 19.191], [2.597, 6.438, 14.516], [3.522, 8.659, 15.247], [8.6, 2.22, 16.01], [9.776, 3.009, 17.458], [4.599, 10.467, 12.927], [3.114, 6.185, 17.545], [8.683, 6.378, 19.919], [8.485, 1.939, 12.54]]}, "structure_after_r2SCAN": {"cell_angstrom": [10.5, 10.5, 31.0], "elements": "O O O O O Si Si O Si Si Si Si O O O O O O Si O O O Si O Si Si O Si Si O O O O O O Si O O O O Si O O O O Si Si Si O O O Si Si Si O O O O O O O Si O O O Si O O Si Si O O Hf O O O Hf Hf O O O O Hf O O Hf O O Hf O Hf O O O Hf O O O O O Hf Hf O O O O O O O Hf O O O O O O O Hf Hf Hf Hf O O O O O Hf O O Hf Hf O O Hf Hf O O Hf Hf O Hf Hf O O Gd Gd Gd O O O O O O Gd Gd Gd O O Gd O Gd O Gd Gd Gd O O O Gd O O O O O", "tags": "000111011101001011000011101100111010001100010100101011000010011110001111122112112121112111222211122221122222211211121122211122222212112112111221111111111111111111111111111111", "positions_angstrom": [[0.65, 7.372, 8.872], [7.923, 1.244, 9.101], [8.606, 9.774, 6.088], [8.348, 5.541, 13.913], [1.942, 1.533, 19.516], [7.603, 7.096, 10.211], [7.054, 9.508, 6.531], [6.647, 8.168, 10.9], [8.138, 2.849, 9.463], [4.826, 3.219, 13.314], [3.577, 5.791, 7.463], [4.275, 9.541, 16.388], [9.646, 9.429, 8.396], [1.666, 3.479, 5.536], [9.101, 7.646, 10.411], [0.365, 2.667, 7.634], [0.722, 9.302, 15.098], [3.328, 7.512, 10.328], [6.63, 6.561, 7.266], [2.725, 1.775, 7.158], [2.504, 6.864, 6.864], [7.392, 6.573, 8.711], [9.876, 2.578, 11.918], [3.904, 3.868, 14.47], [6.2, 4.676, 11.004], [6.426, 0.661, 8.838], [5.749, 0.413, 10.275], [9.006, 6.166, 15.221], [10.016, 9.482, 6.828], [9.395, 3.806, 5.763], [9.395, 3.122, 10.42], [7.412, 5.779, 11.207], [2.956, 9.326, 17.351], [0.58, 0.2, 6.644], [3.794, 2.339, 12.381], [1.262, 1.297, 7.647], [8.175, 3.65, 8.076], [7.003, 2.709, 5.837], [6.784, 3.341, 10.284], [5.013, 5.416, 10.248], [0.353, 3.848, 6.487], [1.536, 0.612, 9.076], [5.041, 6.431, 7.555], [2.329, 0.735, 13.946], [3.737, 4.37, 6.717], [4.283, 7.34, 14.31], [5.783, 1.675, 6.146], [3.136, 2.977, 6.152], [0.327, 7.532, 17.902], [4.432, 2.27, 5.419], [10.61, 5.917, 15.512], [7.929, 3.869, 6.49], [3.422, 5.918, 10.359], [1.215, 0.29, 10.63], [6.676, 9.743, 8.104], [6.801, 7.912, 6.361], [5.627, 1.62, 7.781], [6.175, 0.134, 5.704], [7.807, 9.584, 13.301], [0.434, 5.36, 7.104], [0.163, 8.031, 6.411], [10.219, 8.459, 9.585], [0.377, 1.338, 11.474], [0.217, 3.598, 12.815], [0.493, 9.347, 10.682], [0.928, 6.899, 7.317], [2.892, 5.455, 8.894], [7.207, 5.324, 6.379], [3.364, 0.787, 12.714], [1.185, 0.393, 15.054], [2.673, 0.118, 11.369], [2.724, 5.208, 11.613], [9.091, 9.709, 14.807], [1.861, 0.372, 23.319], [10.605, 8.477, 25.33], [4.346, 10.513, 19.151], [7.515, 8.046, 20.083], [3.608, 1.789, 23.803], [1.968, 6.829, 19.829], [10.553, 1.273, 21.516], [7.11, 0.419, 25.274], [9.23, 9.109, 20.616], [10.606, 7.037, 23.806], [4.858, 7.596, 12.828], [3.447, 2.902, 17.518], [8.867, 5.236, 21.188], [5.357, 8.152, 23.516], [3.738, 9.722, 21.443], [2.076, 0.43, 21.248], [10.234, 0.991, 14.608], [5.358, 9.625, 24.904], [8.869, 5.623, 23.32], [3.608, 0.419, 25.276], [8.854, 8.149, 23.518], [3.382, 4.677, 18.462], [3.595, 1.755, 21.695], [5.834, 1.87, 19.488], [7.104, 8.478, 25.332], [5.357, 2.903, 23.512], [7.109, 5.668, 25.275], [5.358, 4.374, 24.903], [1.824, 5.432, 21.192], [5.621, 7.06, 19.665], [10.61, 5.668, 25.28], [3.608, 5.67, 25.277], [3.608, 8.479, 25.33], [8.869, 0.372, 23.32], [1.86, 5.622, 23.32], [10.61, 0.417, 25.277], [10.758, 7.929, 19.857], [10.642, 4.226, 21.26], [8.858, 2.9, 23.517], [3.655, 6.793, 21.744], [6.765, 9.863, 20.438], [7.618, 8.349, 18.193], [1.857, 8.15, 23.519], [8.68, 7.777, 15.063], [2.983, 0.975, 17.964], [3.606, 7.04, 23.805], [7.105, 7.039, 23.806], [1.858, 9.624, 24.905], [7.199, 6.788, 21.723], [6.866, 4.409, 20.832], [1.512, 9.442, 20.025], [5.362, 0.376, 23.319], [10.61, 3.228, 25.327], [8.858, 9.623, 24.905], [7.106, 3.229, 25.329], [1.861, 2.9, 23.516], [1.86, 4.374, 24.904], [8.652, 0.461, 21.159], [3.61, 3.228, 25.329], [8.849, 4.147, 19.372], [5.353, 5.727, 21.225], [7.107, 1.79, 23.804], [10.678, 6.774, 21.661], [8.564, 1.381, 19.39], [8.861, 4.374, 24.904], [5.223, 0.677, 21.057], [7.067, 1.536, 21.777], [7.01, 3.309, 19.019], [10.609, 1.787, 23.803], [5.359, 5.625, 23.318], [3.767, 4.658, 20.431], [6.831, 10.577, 18.015], [6.789, 0.808, 12.379], [4.598, 8.976, 11.06], [8.181, 5.682, 16.573], [5.603, 4.504, 18.04], [4.59, 0.658, 16.414], [5.664, 4.306, 12.475], [7.124, 2.461, 17.112], [5.64, 6.779, 15.04], [7.115, 7.299, 13.24], [10.038, 5.371, 17.842], [1.946, 4.727, 13.483], [1.626, 0.952, 16.479], [8.148, 0.232, 16.116], [5.188, 2.87, 16.183], [5.927, 2.256, 14.033], [6.152, 6.727, 17.26], [5.562, 8.872, 17.018], [1.792, 7.586, 16.258], [10.516, 2.629, 19.413], [3.619, 8.368, 19.728], [1.448, 4.48, 18.969], [2.88, 6.55, 14.45], [3.828, 8.779, 15.027], [8.846, 2.479, 15.646], [10.08, 3.196, 17.148], [4.707, 10.428, 12.855], [3.497, 6.352, 17.438], [9.028, 6.598, 19.716], [8.55, 2.03, 12.668]]}, "run_times": ["melt and quench of 2 cells with the learned potential PET-MAD, 64 runs (174 atoms): 2,160 to 6,438 s each on 4 vCPUs (AMD EPYC, Intel Xeon).", "r²SCAN relaxation in VASP, 128 runs (174 atoms): 1,332 to 7,507 s each on 16 vCPUs (AMD EPYC, Intel Xeon).", "HSE06 single point in VASP, 4 runs (174 atoms): 1,498 to 1,744 s each on 16 vCPUs (AMD EPYC)."]}